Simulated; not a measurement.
{"subject": "Segregation of W in place of Al to the Σ5 (310)[001] symmetric tilt boundary of RuAl (CsCl type)", "series": ["Guests in place of Al at the Σ5 (310)[001] symmetric tilt boundary of RuAl (CsCl type), in which the guest changes", "W in place of Al at the grain boundaries of RuAl (CsCl type), in which the boundary changes"], "method": "Plane-wave PAW r²SCAN, at a cutoff of 450 eV, with no spin–orbit coupling, zero-point energy or entropy. The periodic cell has 156 sites and one guest for every 0.84 nm² of the boundary, 8.9 Å from its images. Its size is fixed, and its second boundary, whose atoms are held, is 12.5 Å away. The learned potential PET-MAD proposed forms at the boundary from 46 starts. r²SCAN relaxed 6 of those forms, mostly the likeliest to be lowest. The perfect crystal, in a cell of 128 sites, was searched likewise. Throughout, the perfect crystal included, the guest replaces one Al atom. It may prefer another sort of site, which isn't compared here. A guest beside a vacancy wasn't tried, and a large one may lie lower there. Relaxations ran to 0.015 eV/Å, looser than the program's default, on 4 k-points with a Gaussian smearing of 0.25 eV. Each energy is a single point on 26 k-points, at a smearing of 0.15 eV, with a search for lower electronic states, extrapolated to no smearing. In those the program solves a few k-points and interpolates to the rest, which isn't its default, and the search's trials take a coarser mesh. The other cells' meshes are about as dense. The other methods are such single points on r²SCAN's lowest structures, scaled to their own volume of RuAl: PBEsol (360 eV, lengths × 0.9975) and RPBE (360 eV, lengths × 1.0131). Neighbours are an element's atoms up to 1.25 times as far as its nearest. A segregation energy is a form's energy less that of the guest's lowest form in the perfect crystal, so a negative one means that the boundary binds it. Whether the guest would dissolve or precipitate isn't tested.", "known_errors": "In our tests on 6 cases in conducting compounds, twice the area moved the lowest segregation energy by 0.03 eV on average (3% of the mean size, and at most 0.05 eV), and the change in the work of separation by 0.02 eV on average (2% of the mean size, and at most 0.03 eV). Harder searches on other potentials found a form over 0.05 eV lower, in the bulk or at the boundary, in 1 of 20 random cases, and on the faces in 1 of 20. The wider cells were of NiAl, RuAl and TiN, the searches were in those, ZrN and TaN, and neither had a silicide or an antisite.", "lab_check": "Too few measurements could be compared to pass or fail our segregation energies in conducting compounds. Against the only one, a loosely measured free energy in NiAl, r²SCAN bound the guest too strongly, by 438% of the measured size.", "clean_boundary": {"method": "r²SCAN", "crystal": "CsCl type", "sigma": 5, "disorientation_deg": 36.87, "energy_J_m2": 1.424, "excess_volume_A": 0.25, "work_of_separation_J_m2": 3.66, "roomiest_hole_radius_A": 2.05, "roomiest_hole_radius_in_the_bulk_A": 1.67, "repeat_in_coincidence_cells": 1, "found_by": "A search of 759 trials on interatomic potentials, ranked by the learned PET-MAD, varied the grains' slide, the boundary's number of atoms and its repeat, at the crystal's composition. r²SCAN relaxed the lowest candidates, and this is the lowest of those that ended soundly, or the simplest that ties with it."}, "in_the_perfect_crystal": [{"form": "in place of Al", "r²SCAN": {"site_without_the_guest": {"neighbours": "8 Ru at a mean 2.58 Å and 6 Al at a mean 2.98 Å", "Voronoi_volume_A3": 13.3}, "guest_to_neighbours_A": {"Ru": [2.59, 2.59, 2.59, 2.59, 2.59, 2.59, 2.59, 2.59], "Al": [3.0, 3.0, 3.0, 3.0, 3.0, 3.0]}, "guest_Voronoi_volume_A3": 13.5, "largest_move_of_the_host_A": 0.03, "guest_Bader_charge_e": 0.91}}], "at_the_boundary": [{"form": "in place of Al, 3.2 Å from the plane", "such_places_per_nm2": 3.55, "r²SCAN": {"site_without_the_guest": {"neighbours": "8 Ru at a mean 2.61 Å and 6 Al at a mean 2.95 Å", "Voronoi_volume_A3": 13.4}, "guest_to_neighbours_A": {"Ru": [2.55, 2.55, 2.56, 2.56, 2.59, 2.59, 2.76, 2.76], "Al": [2.84, 2.97, 2.98, 3.0, 3.0, 3.06]}, "guest_Voronoi_volume_A3": 13.6, "largest_move_of_the_host_A": 0.05, "guest_Bader_charge_e": 0.89, "segregation_energy_eV": 0.47}}, {"form": "in place of Al, 2.6 Å from the plane", "such_places_per_nm2": 3.55, "r²SCAN": {"site_without_the_guest": {"neighbours": "8 Ru at a mean 2.59 Å and 5 Al at a mean 2.97 Å", "Voronoi_volume_A3": 13.4}, "guest_to_neighbours_A": {"Ru": [2.54, 2.54, 2.55, 2.55, 2.58, 2.58, 2.72, 2.72], "Al": [2.85, 2.98, 3.01, 3.01, 3.06]}, "guest_Voronoi_volume_A3": 13.5, "largest_move_of_the_host_A": 0.07, "guest_Bader_charge_e": 0.91, "segregation_energy_eV": 0.63}}, {"form": "in place of Al, 2.5 Å from the plane", "such_places_per_nm2": 3.55, "r²SCAN": {"site_without_the_guest": {"neighbours": "7 Ru at a mean 2.53 Å and 5 Al at a mean 2.97 Å", "Voronoi_volume_A3": 13.3}, "guest_to_neighbours_A": {"Ru": [2.44, 2.5, 2.5, 2.54, 2.54, 2.64, 2.64], "Al": [2.88, 2.89, 3.01, 3.01, 3.19]}, "guest_Voronoi_volume_A3": 13.7, "largest_move_of_the_host_A": 0.07, "guest_Bader_charge_e": 0.78, "segregation_energy_eV": 0.9}}, {"form": "in place of Al, 0.9 Å from the plane", "such_places_per_nm2": 3.55, "r²SCAN": {"site_without_the_guest": {"neighbours": "7 Ru at a mean 2.54 Å and 5 Al at a mean 2.97 Å", "Voronoi_volume_A3": 13.5}, "guest_to_neighbours_A": {"Ru": [2.54, 2.54, 2.57, 2.57, 2.58, 2.58, 2.67], "Al": [2.78, 2.94, 2.94, 2.95, 3.22]}, "guest_Voronoi_volume_A3": 14.2, "largest_move_of_the_host_A": 0.13, "guest_Bader_charge_e": 0.63, "segregation_energy_eV": 1.05}}, {"form": "in place of Al, 0.6 Å from the plane (the roomiest site)", "such_places_per_nm2": 3.55, "r²SCAN": {"site_without_the_guest": {"neighbours": "4 Ru at a mean 2.52 Å and 6 Al at a mean 2.82 Å", "Voronoi_volume_A3": 15.2}, "guest_to_neighbours_A": {"Ru": [2.47, 2.47, 2.56, 2.56], "Al": [2.62, 2.73, 2.83, 2.95, 3.02, 3.03]}, "guest_Voronoi_volume_A3": 15.4, "largest_move_of_the_host_A": 0.06, "guest_Bader_charge_e": 0.24, "segregation_energy_eV": 1.05}}, {"form": "in place of Al, 1.5 Å from the plane (the tightest site)", "such_places_per_nm2": 3.55, "r²SCAN": {"site_without_the_guest": {"neighbours": "7 Ru at a mean 2.50 Å and 5 Al at a mean 2.96 Å", "Voronoi_volume_A3": 13.0}, "guest_to_neighbours_A": {"Ru": [2.41, 2.49, 2.49, 2.51, 2.51, 2.65, 2.65], "Al": [2.86, 2.91, 2.99, 3.0, 3.13]}, "guest_Voronoi_volume_A3": 13.5, "largest_move_of_the_host_A": 0.1, "guest_Bader_charge_e": 0.78, "segregation_energy_eV": 1.19}}], "lowest_form": {"segregation_energy_eV": {"r²SCAN": 0.47, "PBEsol": 0.41, "RPBE": 0.4}, "agreement": "The methods agree on the sign. In r²SCAN, PBEsol and RPBE the guest prefers the bulk. They span 0.07 eV, or 15% of the largest."}, "cohesion": {"method": "The cell is parted at the weakest cut that was found for the clean boundary (others may be as weak) by 13 Å of vacuum, with a dipole correction, and relaxed. The change in the work of separation is the guest's energy on the faces less that in its lowest form at the boundary (Rice and Wang's measure), so a positive one strengthens it and a negative one embrittles it. This is ideal brittle parting, with no plasticity, and it matters only as far as the guest gathers there. r²SCAN relaxed 3 of the potential's forms on the faces.", "lab_check": "Too few measurements could be compared to pass or fail our changes to cohesion in conducting compounds. r²SCAN had the right sign for 0 of 2 guests that mechanical tests find to strengthen NiAl's boundaries, or for 2 of 2 with the guest left where the cut finds it. No other compound was checked.", "doubts": ["Some of these results are doubtful; see the notes after them."], "with_the_guest_in_its_lowest_form_on_or_just_under_either_face": {"form": "in place of Al, 2.7 Å beneath the outermost plane of a face that ends in Al", "r²SCAN": {"site_without_the_guest": {"neighbours": "8 Ru at a mean 2.59 Å and 6 Al at a mean 2.94 Å", "Voronoi_volume_A3": 13.2}, "guest_to_neighbours_A": {"Ru": [2.55, 2.55, 2.59, 2.59, 2.59, 2.59, 2.68, 2.68], "Al": [2.88, 2.9, 2.97, 3.01, 3.01, 3.07]}, "guest_Voronoi_volume_A3": 13.4, "largest_move_of_the_host_A": 0.08, "guest_Bader_charge_e": 0.94, "change_in_work_function_eV": 0.01, "segregation_energy_eV": 0.24}, "change_in_work_of_separation_eV_per_guest": {"r²SCAN": -0.23, "PBEsol": -0.21, "RPBE": -0.19}, "at_this_coverage": {"r²SCAN": {"J_m2": -0.04, "percent_of_the_clean_work": -1.2}}, "agreement": "The methods agree on the sign. In r²SCAN, PBEsol and RPBE it lowers the work of separation of the boundary. They span 0.04 eV, or 17% of the largest."}, "with_the_guest_left_where_that_cut_finds_it": "the same form", "notes_on_the_results": {"doubts": ["In r²SCAN, PBEsol and RPBE, on the faces, the cell without the guest is magnetic, and the guest can change its moments."]}}, "structure": {"about": "The lowest form at the boundary, relaxed in r²SCAN, in Å, from the guest outwards. The boundary is normal to z.", "cell": [[8.949, 0.0, 0.0], [0.0, 9.433, 0.0], [0.0, 0.0, 25.033]], "atoms": "W 0.00 0.00 0.00; Ru 1.50 -1.82 -0.95; Ru -1.50 -1.83 -0.95; Ru 1.50 1.00 -1.81; Ru -1.50 1.00 -1.81; Ru 1.49 1.87 1.00; Ru -1.49 1.87 1.00; Ru -1.48 -1.00 2.11; Ru 1.48 -1.00 2.11; Al 0.00 -2.72 0.83; Al 0.00 -0.84 -2.85; Al 0.00 1.04 2.79; Al 3.00 -0.01 0.09; Al -3.00 -0.01 0.09; Al 0.00 2.93 -0.90; Al 0.00 3.64 1.82; Al 3.00 -2.69 0.82; Al -3.00 -2.69 0.82; Al 0.00 1.94 -3.68; Al 0.00 -3.76 -1.82; Al -2.99 1.03 2.77; Al 2.99 1.03 2.77; Al 2.99 -0.84 -2.84; Al -3.00 -0.84 -2.84; Al 2.99 2.91 -0.90; Al -2.99 2.91 -0.90; Al 0.00 -1.28 4.17; Ru 0.00 -3.72 3.04; Ru 1.49 -2.75 -3.70; Ru -1.49 -2.75 -3.71; Ru 1.50 -4.65 0.15; Ru -1.50 -4.65 0.15; Ru 4.47 -1.81 -0.96; Ru 4.47 1.00 -1.80; Ru 1.49 0.09 -4.71; Ru -1.49 0.10 -4.71; Ru -4.47 1.86 1.00; Ru 1.50 3.83 -2.77; Ru -1.50 3.83 -2.77; Al -3.00 3.63 1.82; Al 3.00 3.63 1.82; Ru 4.47 -1.01 2.16; Al 3.01 1.94 -3.69; Al -3.01 1.94 -3.69; Al 3.00 -3.76 -1.83; Al -3.00 -3.76 -1.83; Al 2.97 -1.28 4.18; Al -2.97 -1.28 4.19; Ru -1.49 3.56 3.94; Ru 1.50 3.56 3.94; Al 0.00 1.83 5.29; Ru 2.98 -3.71 3.03; Ru -2.99 -3.71 3.03; Al 0.00 -1.81 -5.58; Ru 1.49 -0.14 5.87; Ru -1.49 -0.14 5.87; Ru 1.49 -3.11 5.03; Ru -1.49 -3.11 5.03; Al -2.98 1.83 5.29; Al 2.98 1.83 5.29; Ru 1.49 2.91 -5.52; Ru -1.49 2.91 -5.52; Ru 4.47 -2.76 -3.72; Ru -4.47 -4.65 0.14; Ru 4.47 0.08 -4.72; Ru 4.47 3.84 -2.78; Al 0.00 -4.60 -4.66; Al 2.98 -1.82 -5.58; Al -2.98 -1.82 -5.58; Al 0.00 1.13 -6.57; Ru -4.47 3.57 3.95; Al 2.98 -4.60 -4.66; Al -2.98 -4.60 -4.66; Al 0.00 -1.99 6.95; Al 2.98 1.13 -6.57; Al -2.98 1.13 -6.57; Ru -4.47 -0.14 5.87; Ru 4.47 -3.10 5.03; Al 0.00 4.49 5.96; Ru -1.49 2.71 7.01; Ru 1.49 2.71 7.01; Ru 1.49 -0.70 -7.51; Ru -1.49 -0.70 -7.51; Ru 4.47 2.92 -5.53; Ru 1.49 -3.66 -6.66; Ru -1.49 -3.66 -6.66; Al 2.98 -1.99 6.95; Al -2.98 -1.99 6.95; Al 0.00 0.78 7.86; Al 2.99 4.50 5.96; Al -2.99 4.50 5.96; Al 0.00 3.79 -7.24; Al 2.98 0.78 7.86; Al -2.98 0.78 7.86; Al 2.98 3.79 -7.24; Al -2.98 3.79 -7.24; Al 0.00 -2.52 -8.34; Ru -4.47 2.71 7.01; Ru 4.47 -0.70 -7.51; Ru 4.47 -3.66 -6.66; Ru 1.49 -3.90 7.81; Ru -1.49 -3.90 7.81; Ru 1.49 2.06 -8.59; Ru -1.49 2.06 -8.59; Ru -1.49 -1.06 8.82; Ru 1.49 -1.06 8.82; Al 2.98 -2.52 -8.34; Al -2.98 -2.52 -8.34; Ru 0.00 -0.08 -9.51; Al 0.00 3.70 8.87; Ru -4.47 -3.90 7.81; Ru 4.47 2.06 -8.59; Ru 4.47 -1.06 8.81; Ru 2.98 -0.08 -9.51; Ru -2.98 -0.08 -9.51; Ru 1.49 1.77 9.75; Ru -1.49 1.77 9.75; Al 2.98 3.70 8.87; Al -2.98 3.70 8.87; Al 0.00 -2.98 9.69; Al 2.98 -2.98 9.69; Al -2.98 -2.98 9.69; Al 0.00 -0.08 10.71; Al 0.00 4.60 -9.76; Ru 1.49 -2.80 -10.37; Ru -1.49 -2.80 -10.37; Ru 4.47 1.77 9.75; Al 0.00 2.01 -10.71; Al 2.98 -0.08 10.71; Al -2.98 -0.08 10.71; Al 2.98 4.60 -9.76; Al -2.98 4.60 -9.76; Al 2.98 2.01 -10.71; Al -2.98 2.01 -10.71; Ru 4.47 -2.80 -10.37; Al 0.00 -1.13 -11.70; Ru 1.49 4.62 10.73; Ru -1.49 4.62 10.73; Ru 1.49 -2.01 11.56; Ru -1.49 -2.01 11.56; Al 0.00 2.70 11.62; Al 2.98 -1.13 -11.70; Al -2.98 -1.13 -11.70; Ru 1.49 3.77 -11.53; Ru -1.49 3.77 -11.53; Al 2.98 2.70 11.62; Al -2.98 2.70 11.62; Ru 1.49 0.83 -12.36; Ru -1.49 0.83 -12.36; Ru 4.47 4.62 10.73; Ru 4.47 -2.01 11.56; Ru 4.47 3.77 -11.53; Al 0.00 -3.79 -12.41; Ru 4.47 0.83 -12.36; Al 2.98 -3.79 -12.41; Al -2.98 -3.79 -12.41"}, "run_times": ["relaxations with the learned potential PET-MAD, which propose the guest's sites, 3 runs (128 to 156 atoms): 67 to 239 s each on 16 vCPUs (AMD EPYC).", "r²SCAN relaxation, 10 runs (128 to 156 atoms): 93 to 311 s each on 8 vCPUs (AMD EPYC, Intel Xeon).", "r²SCAN single point, with a search for lower electronic states, in the DFT code (128 atoms): 162 s on 16 vCPUs (AMD EPYC).", "r²SCAN single point, with a search for lower electronic states, in the DFT code, 8 runs (128 to 156 atoms): 42 to 248 s each on one H200.", "PBEsol stresses of the perfect crystal, for its lattice, in the DFT code (2 atoms): 5 s on 16 vCPUs (AMD EPYC).", "PBEsol single point, with a search for lower electronic states, in the DFT code, 6 runs (128 to 156 atoms): 17 to 111 s each on one H200.", "RPBE stresses of the perfect crystal, for its lattice, in the DFT code (2 atoms): 5 s on 16 vCPUs (AMD EPYC).", "RPBE single point, with a search for lower electronic states, in the DFT code, 5 runs (128 to 156 atoms): 20 to 90 s each on one H100.", "r²SCAN single point, with a search for lower electronic states, in the DFT code, 3 runs (156 atoms): 47 to 198 s each on one H100.", "r²SCAN relaxation, in which at least one calculation stopped for want of memory: 240 s on 8 vCPUs (AMD EPYC).", "r²SCAN relaxation (156 atoms): 448 s on 16 vCPUs (AMD EPYC).", "r²SCAN relaxation, 4 runs (156 atoms): 24 to 40 s each on one H200.", "r²SCAN relaxation, 2 runs (156 atoms): 24 to 27 s each on one H100.", "r²SCAN single point, with a search for lower electronic states, in the DFT code (156 atoms): 3,758 s on 32 vCPUs (AMD EPYC).", "RPBE single point, with a search for lower electronic states, in the DFT code (156 atoms): 67 s on one H200."]}